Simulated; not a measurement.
{"material": "amorphous HfO₂", "defect": "Mn in place of Hf", "method": "These results are calculated by density functional theory, in the hybrid HSE06 unless a key names another functional. The film is modelled by 6 periodic cells, with no surface, which were chosen from 12 for a low energy and a wide gap. First the learned potential PET-MAD-S 1.6 quenched them from the melt at about 70 K/ps, with springs to keep hot anions from pairing. r²SCAN then aged each by keeping whichever of over 100 local disturbances lowered it, and r²SCAN+rVV10 relaxed it to zero stress. Plain r²SCAN then relaxed its atoms once more. Each site is a random Hf atom of a cell. The film only relaxes about the defect, and isn't melted or annealed with it, so an impurity that was there during growth may be bonded otherwise. Our plane-wave PAW DFT code relaxed each charge at fixed volume and spin, first in r²SCAN (500 eV) from distorted starts and from the neighbouring charges' structures, and then in HSE06 (450 eV) from the best of those, at Γ. Spin–orbit coupling and zero-point motion are left out. Charged cells have Kumagai and Oba's correction, and vertical levels that of Gake et al., both in our own code, with the film's dielectric constants from perturbation theory in r²SCAN, at Γ in one to three of its cells.", "known_error": "In our tests, mostly on vacancies, H and main-group guests in oxides and nitrides, a site's thermodynamic level in HSE06 moved by 0.05 eV in VASP at the same structures (root mean square), by 0.2 in a cell four times as large, and by 0.2 with 60% more starts, which moved a mean of six sites by 0.1. Most hardly moved, and a few by 1 eV or more. Those starts moved HSE06's vertical levels by 0.4 eV, and formation energies in both HSE06 and r²SCAN by 0.2, apart from two sites in Si₃N₄. Where we compared them, HSE06's gaps of such cells lay from about 1.5 eV under measured ones (SiO₂ and AlN) to about 1 over (Nb₂O₅), so whether a level near an edge is in a real film's gap isn't settled.", "check_against_measurements": "In HSE06, eleven vertical levels in amorphous oxides were 0.9 eV from measured absorption, photoemission and detrapping energies (root mean square), which misses our bar of 0.6, though an absorption also has the attraction that these leave out. The error in a change was 1.2 eV, against 2.1 for predicting none. HSE06's thermodynamic levels in two silicate glasses failed against redox potentials in melts: under 80% of pairs were in order, and changes were worse than predicting none. A melt compensates each charge and these cells don't, and the errors follow the defect's charge, by about 1 eV for each unit.", "definitions": "A level is the Fermi level at which two relaxed charges are equal in energy, whatever barrier lies between them. A vertical level keeps the atoms of its first charge, and has no attraction between electron and hole. Each method's edges are its own highest filled and lowest empty levels of the same cell with nothing added. They can be tail states, and they and the film's own traps can lie on the miscoordinated atoms that a fast quench leaves. U is the level at which a charge gains an electron less that at which it loses one. It is given only at sites where every carrier is on or beside the defect, and the spin on the Mn changes in both steps with no bond between anions made or broken, so its mean needn't be the difference of the mean levels. A carrier counts as spread if under about half of it lies in a sphere of 15 atoms' volume. So small a cell can't hold a shallow, hydrogen-like state. A state with no unpaired electron is spin-restricted. Each method has its own state of each charge, which is the lowest that it found, except that one with a spread carrier has to be 0.7 eV lower to count, and one with a carrier trapped elsewhere 0.5 eV. Charges that weren't tried can be lower, as the film itself can trap further carriers. A bond is any contact within 0.45 Å of the covalent radii's sum that no third atom bridges at over 80°. Formation energies have the Fermi level at the method's own valence edge, and exchange atoms with δ-Mn and hcp Hf. They leave out what the glass itself gained, where undoing the defect shows a gain. If the Mn held all the change, its formal valence would be the charge plus 4. An atom's spin or share is that in its Voronoi cell.", "charges_tried": ["+1", "0", "−1", "−2"], "site": "3 of 6", "place_angstrom": [7.64, 8.37, 9.2], "bonds_of_the_Hf_that_was_there_in_r2scan": "O at 2.02, O at 2.06, O at 2.11, O at 2.13, O at 2.14, O at 2.24, O at 2.25 Å", "the_host_cells_atoms_by_number_of_bonds_in_r2scan": {"Hf": {"5": 1, "6": 13, "7": 21, "8": 1}, "O": {"2": 1, "3": 49, "4": 21, "5": 1}}, "structure_before_relaxing_made_from_the_r2scan_host": {"lattice_angstrom": [[10.938, -0.028, -0.03], [-0.025, 11.198, -0.152], [-0.032, -0.155, 10.97]], "positions_angstrom": {"Hf1": [6.68, 6.66, 3.52], "Hf2": [5.98, 1.16, 1.39], "Hf3": [10.53, 9.28, 6.73], "Hf4": [8.79, 0.35, 9.76], "Hf5": [5.12, 8.15, 1.07], "Hf6": [5.06, 5.29, 9.14], "Hf7": [2.03, 9.23, 1.51], "Hf8": [10.78, 1.2, 7.3], "Hf9": [0.88, 11.02, 4.26], "Hf10": [2.1, 4.07, 8.31], "Hf11": [6.44, 10.15, 6.79], "Hf12": [2.28, 2.23, 1.56], "Hf13": [10.41, 8.07, 0.11], "Hf14": [1.04, 5.84, 5.53], "Hf15": [5.57, 2.1, 8.78], "Hf16": [10.15, 6.3, 8.27], "Hf17": [4.31, 5.18, 5.21], "Hf18": [4.87, 4.41, 1.29], "Hf19": [6.79, 6.37, 6.71], "Hf20": [10.22, 4.42, 2.96], "Hf21": [9.7, 7.99, 3.35], "Hf22": [2.2, 5.89, 10.92], "Hf23": [1.15, -0.02, 10.28], "Hf24": [4.48, 10.11, 9.85], "Hf25": [7.17, 3.62, 3.73], "Hf26": [3.73, 8.35, 4.34], "Hf27": [1.99, 2.65, 5.27], "Hf28": [8.8, 1.16, 4.87], "Hf29": [8.14, 5.59, 0.51], "Hf30": [3.17, 10.43, 6.83], "Hf31": [6.45, 10.24, 3.34], "Hf32": [9.12, 10.87, 1.59], "Hf33": [5.0, 1.33, 5.14], "Hf34": [8.44, 3.49, 8.12], "Hf35": [10.64, 3.07, 10.77], "O36": [4.13, 3.11, 4.81], "O37": [10.12, 0.3, 3.44], "O38": [2.72, 10.81, 8.86], "O39": [5.93, 8.7, 10.24], "O40": [3.45, 8.84, 10.97], "O41": [2.77, 8.72, 6.07], "O42": [6.44, 3.84, 8.11], "O43": [6.55, 6.6, 8.76], "O44": [6.88, 2.2, 5.1], "O45": [9.47, 10.98, 6.2], "O46": [2.85, 4.48, 1.15], "O47": [9.28, 4.02, 1.08], "O48": [10.67, 6.25, 3.95], "O49": [9.57, 6.83, 1.56], "O50": [7.49, 10.39, 8.51], "O51": [5.23, 0.78, 10.31], "O52": [7.72, 0.53, 11.42], "O53": [2.3, 9.81, 3.5], "O54": [0.19, 7.32, 6.65], "O55": [2.79, 6.46, 4.64], "O56": [10.61, 10.83, 8.56], "O57": [3.47, 7.97, 2.3], "O58": [5.57, 10.28, 1.34], "O59": [8.95, 9.64, -0.3], "O60": [5.37, 0.91, 7.2], "O61": [8.14, 7.46, 4.57], "O62": [7.1, 8.33, 7.02], "O63": [10.7, 9.17, 4.68], "O64": [1.09, 4.36, 10.06], "O65": [9.1, 3.02, 3.86], "O66": [0.47, 6.8, 9.77], "O67": [8.19, 9.33, 2.62], "O68": [4.89, 10.07, 5.2], "O69": [5.29, 7.09, 5.11], "O70": [1.27, 7.32, 1.15], "O71": [0.41, 4.92, 7.39], "O72": [1.51, 1.97, 10.61], "O73": [8.54, 5.43, 7.22], "O74": [4.37, 6.29, 0.14], "O75": [7.69, 0.67, 2.88], "O76": [10.01, 2.09, 9.04], "O77": [4.01, 3.38, 8.98], "O78": [9.32, 4.5, 9.63], "O79": [0.77, 4.07, 4.46], "O80": [5.13, 5.16, 3.13], "O81": [9.46, 8.28, 8.15], "O82": [4.26, 2.41, 1.27], "O83": [7.54, 1.86, 9.11], "O84": [6.68, 6.8, 1.4], "O85": [0.9, 9.48, -0.3], "O86": [7.26, 10.9, 5.1], "O87": [6.61, 5.03, 5.09], "O88": [9.15, 2.34, 6.62], "O89": [2.61, 4.49, 6.27], "O90": [5.66, 8.41, 3.12], "O91": [1.95, 1.58, 3.46], "O92": [3.05, 0.81, 5.67], "O93": [2.23, 11.33, 0.97], "O94": [5.2, 0.71, 3.31], "O95": [0.23, 1.56, 5.35], "O96": [3.02, 5.78, 8.99], "O97": [1.09, 10.68, 6.47], "O98": [4.92, 5.58, 7.08], "O99": [10.31, 0.84, 0.31], "O100": [0.56, 3.38, 1.78], "O101": [10.72, 9.29, 1.93], "O102": [6.3, 4.62, -0.23], "O103": [8.11, 5.24, 2.87], "O104": [4.79, 9.66, 7.92], "O105": [6.48, 3.09, 1.97], "O106": [8.74, 6.89, 10.13], "O107": [1.59, 2.31, 7.4], "Mn108": [7.64, 8.37, 9.2]}}, "gap_in_hse06_ev": 5.76, "gap_in_r2scan_ev": 4.62, "levels": [{"charges": "+1/0", "above_valence_edge_in_hse06_ev": 0.97, "below_conduction_edge_in_hse06_ev": 4.79, "above_valence_edge_in_r2scan_ev": 0.36, "notes_on_hse06": ["Here the spin changes on the atoms beside the Mn, and hardly on the Mn itself."]}, {"charges": "0/−1", "above_valence_edge_in_hse06_ev": 1.61, "below_conduction_edge_in_hse06_ev": 4.15, "above_valence_edge_in_r2scan_ev": 1.43}, {"charges": "−1/−2", "above_valence_edge_in_hse06_ev": 3.05, "below_conduction_edge_in_hse06_ev": 2.71, "above_valence_edge_in_r2scan_ev": 2.6}], "vertical_levels": [{"from_charge": "+1", "to_charge": "0", "above_valence_edge_in_hse06_ev": 2.37, "below_conduction_edge_in_hse06_ev": 3.38}, {"from_charge": "0", "to_charge": "−1", "above_valence_edge_in_hse06_ev": 3.19, "below_conduction_edge_in_hse06_ev": 2.57}, {"from_charge": "−1", "to_charge": "0", "above_valence_edge_in_hse06_ev": 0.34, "below_conduction_edge_in_hse06_ev": 5.42}, {"from_charge": "−1", "to_charge": "−2", "above_valence_edge_in_hse06_ev": 4.58, "below_conduction_edge_in_hse06_ev": 1.18}, {"from_charge": "−2", "to_charge": "−1", "above_valence_edge_in_hse06_ev": 1.64, "below_conduction_edge_in_hse06_ev": 4.11}], "u_by_charge_in_hse06_ev": {"−1": 1.44}, "states_in_hse06": [{"charge": "+1", "unpaired_electrons": 2, "carriers": "on or beside the defect", "lowest_of_the_charges_tried_at_fermi_levels": "below 0.97 eV", "formation_energy_in_r2scan_ev": 5.89, "correction_included_in_hse06_ev": -0.1, "bonds_of_the_added_Mn": "O at 1.85, O at 1.86, O at 1.87, O at 1.91, O at 1.94, O at 2.21 Å", "atoms_with_most_spin": [{"atom": "Mn108", "spin": 2.98}, {"atom": "O39", "spin": -0.51, "from_the_added_atom_angstrom": 1.9, "bonds": "Mn at 1.94, Hf at 2.18, Hf at 2.21 Å"}, {"atom": "O58", "spin": -0.42, "from_the_added_atom_angstrom": 3.8, "bonds": "Hf at 2.19, Hf at 2.22, Hf at 2.38, Hf at 2.56 Å"}], "other_minima": [{"uncorrected_energy_over_this_in_hse06_ev": 0.06, "unpaired_electrons": 4}], "unpaired_electrons_tried_in_either_method": [0, 2, 4], "starts": {"HSE06": 2, "r²SCAN": 16}, "largest_force_ev_per_angstrom": 0.013, "relaxed_positions_of_atoms_that_moved_over_0.15_angstrom": {"Hf31": [6.6, 10.2, 3.4], "O39": [6.15, 8.7, 10.34], "O43": [6.49, 6.84, 8.72], "O50": [7.5, 10.13, 8.61], "O58": [5.61, 10.19, 1.03], "O60": [5.18, 0.92, 7.14], "O61": [8.18, 7.48, 4.41], "O62": [7.08, 8.4, 6.52], "O81": [9.24, 8.23, 8.2], "O83": [7.49, 1.66, 8.83], "O92": [2.96, 0.74, 5.58], "O94": [5.21, 0.5, 3.2], "Mn108": [7.85, 8.44, 9.43]}}, {"charge": "0", "unpaired_electrons": 3, "carriers": "on or beside the defect", "lowest_of_the_charges_tried_at_fermi_levels": "above 0.97 eV and below 1.61 eV", "formation_energy_in_r2scan_ev": 6.25, "bonds_of_the_added_Mn": "O at 1.86, O at 1.87, O at 1.91, O at 1.92, O at 1.95, O at 2.11 Å", "atoms_with_most_spin": [{"atom": "Mn108", "spin": 2.99}], "unpaired_electrons_tried_in_either_method": [1, 3], "starts": {"HSE06": 1, "r²SCAN": 10}, "largest_force_ev_per_angstrom": 0.016, "relaxed_positions_of_atoms_that_moved_over_0.15_angstrom": {"Hf24": [4.64, 10.04, 9.77], "O39": [6.13, 8.66, 10.3], "O43": [6.57, 6.84, 8.64], "O50": [7.43, 10.13, 8.62], "O60": [5.2, 0.89, 7.24], "O61": [8.21, 7.35, 4.45], "O62": [7.16, 8.41, 6.47], "O81": [9.23, 8.22, 8.2], "O83": [7.5, 1.67, 8.89], "O86": [7.12, 11.07, 5.12], "O99": [10.3, 0.68, 0.27], "Mn108": [7.76, 8.38, 9.43]}}, {"charge": "−1", "unpaired_electrons": 4, "carriers": "on or beside the defect", "lowest_of_the_charges_tried_at_fermi_levels": "above 1.61 eV and below 3.05 eV", "formation_energy_in_r2scan_ev": 7.68, "correction_included_in_hse06_ev": 0.26, "bonds_of_the_added_Mn": "O at 1.92, O at 1.93, O at 1.94, O at 1.95, O at 2.29, O at 2.32 Å", "atoms_with_most_spin": [{"atom": "Mn108", "spin": 3.76}], "unpaired_electrons_tried_in_either_method": [0, 2, 4], "starts": {"HSE06": 1, "r²SCAN": 13}, "largest_force_ev_per_angstrom": 0.043, "relaxed_positions_of_atoms_that_moved_over_0.15_angstrom": {"Hf24": [4.66, 10.03, 9.79], "O39": [6.09, 8.63, 10.25], "O50": [7.45, 10.23, 8.59], "O59": [9.1, 9.76, -0.21], "O62": [7.12, 8.32, 6.64], "O83": [7.51, 1.72, 8.94], "Mn108": [7.74, 8.44, 9.31]}}, {"charge": "−2", "unpaired_electrons": 5, "carriers": "on or beside the defect", "lowest_of_the_charges_tried_at_fermi_levels": "above 3.05 eV", "formation_energy_in_r2scan_ev": 10.28, "correction_included_in_hse06_ev": 0.68, "bonds_of_the_added_Mn": "O at 2.03, O at 2.10, O at 2.14, O at 2.21, O at 2.21, O at 2.41 Å", "atoms_with_most_spin": [{"atom": "Mn108", "spin": 4.6}], "unpaired_electrons_tried_in_either_method": [1, 3, 5], "starts": {"HSE06": 1, "r²SCAN": 12}, "largest_force_ev_per_angstrom": 0.042, "relaxed_positions_of_atoms_that_moved_over_0.15_angstrom": {"O59": [9.09, 9.76, -0.2], "O62": [7.14, 8.31, 6.75]}}]}